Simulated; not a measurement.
{"formula": "Pd5Ga2Al", "space_group": "Pbam", "property": "Bader charges", "method": {"name": "r²SCAN, with Bader's analysis of the density", "program": "our DFT code", "known_error": "In our tests on over 100 crystals, our DFT code's and VASP's mean charges of an element differed by 0.01 e in the median, and by about 0.3 e at most, in perchlorates, where our DFT code's match a calculation with all the electrons."}, "notes": ["Sites are numbered by element in the order of the structure's list, and are given only where an element's atoms differ by 0.05 e or more.", "A Bader charge is not an oxidation state: in a salt it's usually smaller, and in an alloy it also counts how the atoms share the space.", "Our own script averages the atoms' charges, and gives any maximum of the density on a bond between two like atoms of a non-metal or metalloid to those atoms.", "Electrons between the atoms, as in an electride, count as an atom's unless the density has a maximum there."], "values": {"mean_charges_e": {"Pd": -0.64, "Ga": 0.63, "Al": 1.96}, "charges_of_unlike_sites_e": {"Pd1": -0.55, "Pd2": -0.55, "Pd3": -0.79}, "mean_basin_volumes_Å3": {"Pd": 17.2, "Ga": 11.9, "Al": 5.8}}, "structure": {"cell": {"a": 5.414, "b": 10.561, "c": 4.043}, "sites": [["Pd", "2a", 0, 0, 0], ["Pd", "4g", 0.0965, 0.2687, 0], ["Pd", "4h", 0.187, 0.6047, 0.5], ["Ga", "4h", 0.1602, 0.857, 0.5], ["Al", "2c", 0, 0.5, 0]], "relaxed_in": "r²SCAN", "starting_structure": "a calculated one, made by putting other elements into a structure from the Materials Project or the Crystallography Open Database and relaxing it with the learned potential PET-OMat"}, "ground_state": {"method": "r²SCAN", "program": "our DFT code", "energy_above_hull_meV_per_atom": 13, "magnetic_order": "none"}, "run_times": {"this_property": ["Our DFT code, r²SCAN single point with Bader charges (16 atoms, 378 k-points): 21 s on 16 vCPUs (Intel Xeon)."]}}